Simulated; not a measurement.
{"formula": "PbTi2O5", "space_group": "Pmmn", "property": "surface energy and band edges", "of": {"face": "(0 0 1)", "termination": "Pb, with 2 O at 0.94 Å and 2 Ti at 2.63 Å beneath it as cut"}, "method": {"name": "r²SCAN on a slab, with HSE06 for the band edges that are marked so", "program": "dft", "known_error": "In our tests on ten faces, ionisation energies were on average 0.4 eV off in HSE06 and 0.8 in r²SCAN, and up to 1.1 and 1.7 too low (MgO), and seven faces' affinities 0.3 and 0.4 eV off on average, and up to 0.9 and 1.2; the surface energy is untested."}, "notes": ["The band edges are the crystal's own, and leave out the face's states in the gap.", "The cut isn't flat, but goes round some atoms.", "The cut breaks 18.4 Pb–O (2.57 to 2.76 Å) bonds per nm², for the two new faces together.", "The slab is bare and stoichiometric. A learned potential (PET-OMat) chose its cut and starting positions, from which r²SCAN relaxed it, with its middle held. A reconstruction may have been missed.", "The remaining notes are on the crystal's structure and ground state.", "The gap in r²SCAN is typically 20 to 30% too narrow, by our tests."], "values": {"surface_energy_J_per_m2": 0.51, "ionisation_energy_eV": 4.84, "electron_affinity_eV": 2.09, "ionisation_energy_hse06_eV": 5.21, "electron_affinity_hse06_eV": 1.45, "gap_at_face_eV": 2.15, "empty_surface_states_below_conduction_bottom_eV": 0.59, "tensile_surface_stress_averaged_over_directions_N_per_m": 1.0, "outer_atoms_move_out_from_slab_middle_A": {"Pb": -0.15}}, "structure": {"origin_choice": 2, "cell": {"a": 3.744, "b": 11.586, "c": 5.071}, "sites": [["Pb", "2a", 0.25, 0.25, 0.1214], ["Ti", "4e", 0.25, 0.5954, 0.3965], ["O", "2b", 0.25, 0.75, 0.5317], ["O", "4e", 0.25, 0.0744, 0.4881], ["O", "4e", 0.25, 0.6158, 0.0637]], "relaxed_in": "r²SCAN", "starting_structure": "a calculated one, made by putting other elements into a structure from the Materials Project or the Crystallography Open Database and relaxing it with the learned potential PET-OMat", "slab": {"atoms": 64, "thickness_A": 20.3, "surface_cell": {"a": 3.74, "b": 11.59, "gamma": 90.0}}}, "ground_state": {"method": "r²SCAN", "program": "dft", "energy_above_hull_meV_per_atom": 39, "magnetic_order": "none"}, "notes_on_the_results": {"notes": ["The values leave out spin–orbit coupling, which takes the crystal's gap from 2.74 to 2.72 eV, and can move both band edges."]}, "run_times": {"this_property": ["The learned potential PET-OMat, first guess at the structure, which DFT may not use (16 atoms): 14 s on 4 vCPUs (Intel Xeon).", "The learned potential PET-OMat, screening and relaxations of candidate slabs, 3 runs (at most 128 atoms): from 37 s (1 face) to 9.7 min (12 faces) on 16 vCPUs (AMD EPYC), summing to 13 min.", "r²SCAN relaxation in a fixed cell (48 atoms, 10 k-points, cell with vacuum, 8 steps): 2.0 min on 4 vCPUs (Intel Xeon Platinum 8488C).", "r²SCAN relaxation in a fixed cell, 5 runs (cell with vacuum): from 9 s (16 atoms, 20 k-points, 5 steps) to 57 s (80 atoms, 10 k-points, 10 steps) on 16 vCPUs (AMD EPYC), summing to 2.2 min.", "r²SCAN single point, 8 runs: from 8 s (16 atoms, 60 k-points) to 43 s (48 atoms, 8 k-points, cell with vacuum) on 4 vCPUs, summing to 2.8 min.", "r²SCAN single point, 4 runs (cell with vacuum): from 17 s (32 atoms, 24 k-points) to 37 s (80 atoms, 12 k-points) on 16 vCPUs (AMD EPYC), summing to 92 s.", "r²SCAN single point with band energies, 3 runs (cell with vacuum): from 22 s (32 atoms, 24 k-points, bands at 33 k-points) to 77 s (80 atoms, 12 k-points, bands at 21 k-points) on 16 vCPUs (AMD EPYC), summing to 2.5 min.", "r²SCAN single point with band energies, 2 runs (16 atoms, bands at 1 k-point): 7 s (32 k-points) and 12 s (36 k-points) on 4 vCPUs (AMD EPYC).", "HSE06 single point with band energies (16 atoms, 36 k-points, bands at 3 k-points): 21 s on 16 vCPUs (AMD EPYC).", "HSE06 single point, 3 runs (cell with vacuum): from 16 s (16 atoms, 12 k-points) to 81 s (48 atoms, 8 k-points) on 16 vCPUs (AMD EPYC), summing to 2.4 min.", "Together these used 6.2 vCPU-hours.", "These runs were for 3 cuts of its faces together."]}}